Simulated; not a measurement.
{"formula": "Ca5Pd2", "space_group": "C2/c", "property": "pair of antisites", "of": {"defect": "Ca and Pd on each other's sites", "charge": 0}, "method": {"name": "r²SCAN supercell, relaxed in a fixed cell", "program": "dft", "known_error": "It wasn't checked against measurement; in our tests larger cells changed it by up to 0.52 eV, and may change it by more where the two atoms aren't neighbours or leave their sites."}, "notes": ["DFT relaxed at least one pair, and any others may have been relaxed only by a learned potential (PET-OMat)."], "structure": {"cell": {"a": 16.54, "b": 6.696, "c": 7.668, "beta": 97.27}, "sites": [["Ca", "4e", 0, 0.0743, 0.25], ["Ca", "8f", 0.091, 0.3943, 0.9169], ["Ca", "8f", 0.2163, 0.079, 0.3201], ["Pd", "8f", 0.1109, 0.2099, 0.5818]], "relaxed_in": "r²SCAN", "starting_structure": "a calculated one from the Materials Project"}, "values": {"energy_to_exchange_two_nearby_atoms_eV": null}, "ground_state": {"method": "r²SCAN", "program": "dft", "energy_above_hull_meV_per_atom": 0, "magnetic_order": "none"}, "notes_on_the_results": {"notes": ["Its energy isn't settled. No pair that was calculated stays exchanged: on relaxing, an atom goes back to its own site, or to another site of its element, or a like atom takes the site that it left."]}, "run_times": {"this_property": ["The learned potential PET-OMat, relaxations of a supercell with an antisite pair, 2 runs (56 atoms, 7 defect positions): 65 to 79 s each on 16 vCPUs (AMD EPYC).", "r²SCAN relaxation in a fixed cell, 14 runs (56 atoms, 12 k-points): from 3.5 min (14 steps) to 7.2 min (22 steps) on 16 vCPUs, summing to 77 min.", "r²SCAN single point, 29 runs: from 26 s (14 atoms, 384 k-points) to 5.4 min (56 atoms, 12 k-points, spin-polarised) on 16 vCPUs, summing to 1.8 h.", "r²SCAN single point (14 atoms, 48 k-points): 39 s on 4 vCPUs (AMD EPYC).", "Together these used 50 vCPU-hours.", "Its runs, timed or not, include those on the perfect crystal."]}}